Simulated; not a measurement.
{"formula": "C12H9Ag3As2N2O12", "space_group": "P-1", "property": "effective masses", "method": {"name": "r²SCAN+rVV10 without spin–orbit coupling or phonons, as the bare bands' conductivity masses, averaged over each edge's carriers at 300 K", "program": "The DFT code and BoltzTraP2 26.3.1"}, "notes": ["A carrier's mass is the harmonic mean over directions.", "The distance to the next band is the least at one k-point, among the states within 0.1 eV of the edge.", "A density-of-states mass gives the effective density of states at 300 K, and can lie under the conductivity mass where a band isn't parabolic.", "Values are capped at 50 mₑ. A heavier mass is only rough, and the interpolation's noise can make it far too light.", "Coordinates of k are in the reciprocal axes of the conventional cell.", "The remaining notes are on the crystal's structure and ground state.", "r²SCAN+rVV10 puts Cu's and Ag's filled d levels too high, so such a compound's gap is typically 0.6 to 1.1 eV too narrow, and can close."], "caution": "Some of these results are doubtful; see the notes after them.", "values": {"electron_mass_mₑ": 12, "electron_masses_by_direction_mₑ": {"at 11° from [1−10]": 4.7, "at 20° from a": 31, "normal to the ab plane": "over 50"}, "electron_mass_within_layers_mₑ": 8.2, "electron_density_of_states_mass_mₑ": 14, "effective_density_of_conduction_states_at_300_K_per_cm3": 1.3e+21, "conduction_bottom_at": "near k = (0.36, 0.38, 0.29)", "distance_to_the_next_conduction_band_eV": 0.0, "hole_mass_mₑ": 7.6, "hole_masses_by_direction_mₑ": {"at 2° from a": 3.0, "at 12° from b": 17, "normal to the ab plane": "over 50"}, "hole_mass_within_layers_mₑ": 5.1, "hole_density_of_states_mass_mₑ": 6.6, "effective_density_of_valence_states_at_300_K_per_cm3": 4.2e+20, "valence_top_at": "near k = (0.06, 0.31, 0.3)", "distance_to_the_next_valence_band_eV": 0.06}, "structure": {"cell": {"a": 6.477, "b": 8.326, "c": 17.148, "alpha": 78.27, "beta": 88.13, "gamma": 79.66}, "sites": [["Ag", "2i", 0.0265, 0.2231, 0.4925], ["Ag", "2i", 0.237, 0.4895, 0.5964], ["Ag", "2i", 0.3299, 0.9179, 0.4412], ["C", "2i", 0.2151, 0.3804, 0.1711], ["C", "2i", 0.2197, 0.3958, 0.2507], ["C", "2i", 0.2156, 0.5193, 0.1078], ["C", "2i", 0.2283, 0.5499, 0.2669], ["C", "2i", 0.2228, 0.6742, 0.1268], ["C", "2i", 0.231, 0.689, 0.2051], ["C", "2i", 0.262, 0.9226, 0.7361], ["C", "2i", 0.2672, 0.0793, 0.7495], ["C", "2i", 0.2792, 0.1011, 0.8279], ["C", "2i", 0.2732, 0.7858, 0.8001], ["C", "2i", 0.2858, 0.8069, 0.8772], ["C", "2i", 0.287, 0.9652, 0.8932], ["As", "2i", 0.2303, 0.8839, 0.6315], ["As", "2i", 0.2416, 0.5851, 0.3729], ["O", "2i", 0.0013, 0.6722, 0.3996], ["O", "2i", 0.0255, 0.1187, 0.3846], ["O", "2i", 0.2075, 0.2042, 0.0837], ["O", "2i", 0.2118, 0.5117, 0.0314], ["O", "2i", 0.2328, 0.0977, 0.2098], ["O", "2i", 0.2685, 0.3821, 0.7836], ["O", "2i", 0.289, 0.286, 0.9108], ["O", "2i", 0.2956, 0.9774, 0.9689], ["O", "2i", 0.298, 0.3931, 0.4381], ["O", "2i", 0.3258, 0.0257, 0.562], ["O", "2i", 0.3699, 0.6907, 0.6316], ["O", "2i", 0.4252, 0.6984, 0.3798], ["N", "2i", 0.2185, 0.2178, 0.1548], ["N", "2i", 0.2789, 0.2658, 0.8407], ["H", "2i", 0.2145, 0.2867, 0.2973], ["H", "2i", 0.2048, 0.3955, 0.0286], ["H", "2i", 0.2249, 0.7802, 0.0783], ["H", "2i", 0.2399, 0.8095, 0.2186], ["H", "2i", 0.2619, 0.1857, 0.7009], ["H", "2i", 0.2732, 0.6621, 0.7888], ["H", "2i", 0.293, 0.7029, 0.9272], ["H", "2i", 0.2977, 0.0949, 0.9702], ["H", "2i", 0.4365, 0.3344, 0.4174]], "relaxed_in": "r²SCAN+rVV10", "starting_structure": "a measured one from the Crystallography Open Database"}, "ground_state": {"method": "r²SCAN+rVV10", "program": "dft", "energy_above_hull_meV_per_atom": 417, "magnetic_order": "none"}, "notes_on_the_results": {"notes": ["Electrons, whose edge lies at a point near k = (0.36, 0.38, 0.29): 4.74 mₑ at 11° from [1−10], 31.2 at 20° from a and 3800 normal to the ab plane, with a harmonic mean of 12.3. Within the layers the mass runs from 4.74 mₑ at 11° from [1−10] to 31.2 at 20° from a, with a harmonic mean of 8.24. Their density-of-states mass, with all bands and valleys, is 13.9 mₑ. At the edge's own wavevector, the next band lies 0.01 eV higher. Among the states within 0.1 eV of the edge, that vertical distance falls to zero.", "Holes, whose edge lies at a point near k = (0.06, 0.31, 0.3): 2.99 mₑ at 2° from a, 16.8 at 12° from b and 810 normal to the ab plane, with a harmonic mean of 7.58. Within the layers the mass runs from 2.99 mₑ at 2° from a to 16.8 at 12° from the normal to the ac plane, with a harmonic mean of 5.07. Their density-of-states mass, with all bands and valleys, is 6.55 mₑ. At the edge's own wavevector, the next band lies 0.13 eV lower. Among the states within 0.1 eV of the edge, that vertical distance falls to about 0.06 eV.", "The gap of these bands, 1.04 eV, is well under HSE06's with spin–orbit coupling, 2.16, so their edges may be other states than the real ones, or have other shapes."], "on_the_method": {"known_error": "We have no test on bands as narrow as its electrons' and holes', whose masses depend strongly on the functional, and whose real carriers often hop as small polarons."}}, "run_times": {"this_property": ["r²SCAN+rVV10 single point with band energies, 5 runs (80 atoms, 12 k-points): from 9 s (bands at 2 k-points) to 4.0 min (bands at 320 k-points) on 16 vCPUs, summing to 10 min.", "BoltzTraP2, band interpolation and Boltzmann transport (80 atoms, 7 bands, 254 irreducible k-points): 3 s on 4 vCPUs (AMD EPYC).", "Together these used 2.8 vCPU-hours."]}}